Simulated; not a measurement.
{"material": "amorphous In₃₈Sn₃₆Zn₂₆ oxide", "nominal_atomic_percent": {"In": 14.9, "O": 60.78, "Sn": 14.12, "Zn": 10.2}, "how_its_cells_were_made": "The learned potential PET-MAD-S 1.6 cooled 6 melts of about 99 atoms (starting temperature 3400 to 3900 K) at 75 to 86 K/ps, with its pressure corrected to DFT's, to 45% of their starting temperature, and then to 300 K in a few ps. VASP, in r²SCAN+rVV10 without spin, then relaxed each glass's atoms and volume at 0 K. Springs kept the hot anions from pairing. So fast a quench leaves more disorder than a real glass has, and the composition may really crystallise or unmix.", "cell": "Number 2 of 6. One cell's values scatter about the glass's.", "atoms_in_the_cell": {"In": 16, "O": 62, "Sn": 14, "Zn": 10}, "structure": {"method": "A learned potential's quench, last relaxed in r²SCAN+rVV10 by our DFT code.", "cubic_cell_side_angstrom": 10.986, "positions_angstrom": {"In": [[2.08, 10.31, 2.49], [6.63, 6.64, 9.06], [5.71, 3.71, 6.44], [8.66, 3.55, 8.99], [7.41, 1.12, 6.56], [2.03, 7.06, 2.14], [4.12, 1.3, 0.4], [10.03, 8.12, 3.26], [10.98, 4.83, 3.83], [9.4, 5.85, 6.36], [10.6, 2.47, 6.56], [9.96, 2.24, 0.97], [4.91, 10.2, 7.58], [2.62, 4.01, 5.8], [4.14, 4.07, 9.38], [1.68, 10.57, 5.95]], "O": [[2.85, 7.5, 0.13], [10.3, 3.93, 10.35], [0.66, 6.86, 4.05], [6.83, 10.81, 8.1], [3.68, 2.08, 2.32], [0.21, 0.54, 2.21], [10.73, 9.5, 10.2], [6.41, 3.69, 2.72], [6.36, 5.94, 1.4], [8.49, 8.13, 5.0], [0.66, 5.01, 6.04], [0.74, 8.76, 1.98], [2.33, 8.65, 5.71], [8.23, 10.9, 10.37], [5.23, 3.42, 10.98], [10.78, 6.54, 10.01], [10.81, 9.66, 4.58], [1.21, 2.65, 7.89], [10.57, 7.52, 6.75], [5.79, 10.9, 3.23], [8.98, 5.27, 4.36], [9.31, 6.93, 1.75], [2.97, 10.82, 7.53], [7.24, 2.79, 5.32], [7.58, 6.6, 7.16], [2.23, 4.8, 9.91], [3.58, 5.34, 2.48], [1.66, 3.58, 3.99], [8.75, 0.05, 5.39], [7.89, 7.77, 10.2], [4.81, 0.63, 9.45], [0.05, 10.41, 7.35], [1.16, 2.78, 0.99], [3.84, 3.32, 7.41], [8.87, 9.24, 8.14], [3.48, 10.35, 0.91], [3.32, 8.48, 2.96], [0.93, 5.28, 1.85], [6.46, 9.11, 1.22], [5.1, 5.55, 8.23], [6.18, 1.02, 0.73], [2.92, 2.3, 9.96], [9.96, 2.77, 4.32], [0.57, 1.18, 5.27], [5.36, 0.71, 5.96], [3.25, 6.09, 5.64], [5.25, 8.57, 9.18], [6.71, 2.69, 8.17], [9.02, 9.87, 2.36], [5.19, 8.31, 6.34], [6.1, 5.38, 5.1], [9.19, 1.5, 7.94], [8.53, 1.44, 2.62], [7.58, 5.05, 10.01], [2.97, 0.07, 4.23], [5.69, 7.49, 3.71], [8.94, 4.0, 1.79], [8.0, 2.52, 10.73], [2.25, 7.12, 7.96], [10.86, 1.31, 10.24], [4.36, 3.17, 4.79], [9.36, 4.03, 7.18]], "Sn": [[6.73, 7.31, 5.47], [2.43, 3.67, 2.2], [10.09, 0.6, 3.92], [5.45, 5.48, 3.15], [7.0, 4.1, 0.71], [9.65, 9.35, 6.28], [6.71, 1.23, 9.73], [4.57, 1.26, 4.16], [1.38, 6.95, 6.02], [8.19, 3.44, 3.69], [1.05, 3.02, 9.9], [9.97, 10.93, 9.03], [1.69, 6.69, 9.77], [7.33, 10.86, 1.85]], "Zn": [[3.05, 1.58, 8.13], [4.08, 6.93, 7.34], [7.59, 7.51, 1.16], [7.23, 9.41, 9.45], [3.88, 8.06, 4.76], [5.03, 9.17, 2.47], [10.49, 9.96, 1.0], [4.11, 9.01, 10.66], [9.7, 8.0, 9.5], [10.17, 5.52, 0.69]]}}, "density": {"method": "The volume that VASP's r²SCAN+rVV10 gave after the learned potential's quench.", "known_error": "It was 4% from the measured density (root mean square) in 45 oxide glasses and dense films.", "g_per_cm3": 6.44}, "thermal_conductivity": {"method": "Calculated by the harmonic theory of Allen and Feldman, in r²SCAN+rVV10 without spin, by our plane-wave PAW DFT code. That relaxed the cell's atoms again at its volume, to 0.003 eV/Å, and found its force constants by perturbation theory, at 500 eV and Γ. They were interpolated to 4×4×4 wavevectors, with the long-ranged forces of the Born charges. A mode's diffusivity sums its couplings to the others by the heat flux, and we gave that sum's delta function a Gaussian's standard deviation of 0.97 meV, which is four spacings of the lower half of the modes. The modes have Bose–Einstein statistics, and the structure is frozen at every temperature. Anharmonicity, the long free paths of sound waves, any electrons' heat and a film's interfaces are left out.", "known_error": "It usually reads low, and it failed its check on films. For about 55 bulk oxide glasses at room temperature, it gave a median 0.8 of the measured value, and 0.65 to 1.1 for eight in ten. About a quarter of those were measured as diffusivities, which we multiplied by our own heat capacities. For 19 oxide and nitride films the median was 0.8 too, but that range was 0.5 to 1.6, and it predicted the changes between one laboratory's films no better than assuming none. In–Zn and In–Ga–Zn oxides read 0.45 to 0.75, and no oxide of Hf or Zr could be checked. Other temperatures are nearly unchecked, and the cold values can be much lower still, as Si₃N₄'s was at 100 K.", "at_300_k_w_per_m_k": 0.765, "along_x_y_and_z_at_300_k_w_per_m_k": [0.775, 0.747, 0.772], "by_temperature_w_per_m_k": {"100 K": 0.435, "150 K": 0.567, "200 K": 0.658, "250 K": 0.721, "300 K": 0.765, "400 K": 0.818, "500 K": 0.847, "600 K": 0.864}}, "dielectric_response": {"method": "Perturbation theory in r²SCAN+rVV10 by our DFT code, on a shifted 2×2×2 mesh, with the ions' part from the harmonic modes at Γ. One soft mode can dominate that part in a cell.", "known_error": "These weren't themselves checked against measurements. In 356 oxide cells both constants were a median 2% above those of a method in VASP, whose static constant erred by about 25% against measured oxides. That one was 1.6 to 1.8 times too high for five of nine films with much La or Zr, and only 0.4 to 0.6 of the four highest measured constants, those of Nb₂O₅, SrTa₂O₆, LaLuO₃ and a bismuth borate.", "electronic_dielectric_constant": 4.4, "static_dielectric_constant": 18.1, "mean_born_charges_e": {"In": 3.3, "O": -2.09, "Sn": 3.96, "Zn": 2.16}}, "run_times": ["r²SCAN+rVV10 relaxation, perturbation theory with a field and Allen–Feldman sums in our DFT code (102 atoms): 640 s on 16 vCPUs (AMD EPYC)."]}